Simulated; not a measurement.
{"formula": "Co2Ni9Pd", "space_group": "P4/mmm", "property": "relaxed structure and formation energy", "method": {"name": "r²SCAN", "program": "dft", "known_error": "On magnetic metals in our tests, it missed measured formation enthalpies by 0.08 eV per atom and volumes by 2% on average. Its competing phases and elements may have used any of our builds. Put on one zero, their energies agreed within 0.13 meV per atom in nine of ten, but about one magnetic run in fifty ended in another state."}, "notes": ["A learned potential took the relaxation's first steps, and DFT finished it. No distortion of lower symmetry was looked for, except any that an order of spins or orbitals brings, so the crystal may be unstable against one.", "The hull is built from a list of measured and predicted phases of these elements, in the same method. Most of those were relaxed by a learned potential and then loosely by DFT, which in a few left the potential's cell as it was.", "In our tests the cohesive energies of 22 transition metals missed by 0.4 eV per atom on average, and a compound carries its elements' errors in proportion.", "The states at the Fermi level are averaged over about 0.1 eV.", "A label such as Ni1 counts that element's sites, in the structure's order.", "The formation energy is relative to ferromagnetic fcc Co (lower in r²SCAN than its usual form), ferromagnetic fcc Ni and fcc Pd (ferromagnetic in r²SCAN, unlike the real metal; the moments lower that metal by about 10 meV per Pd atom).", "Our list of phases has no other structure of this formula, so none was compared.", "r²SCAN puts the magnetic metals Cr, Fe and Co too low in energy beside many of their compounds, so one that has been made can seem unstable, most of all where that element is among its competing phases. In our tests, the formation energies of CoSb, Co₂P, Zr₂Co, HfCo₂, FeGe, FeSi and Cr₃Si lay about 0.1 to 0.2 eV per atom above measured ones, but those of Pt's alloys with Cr or Fe (CrPt₃, FePt, FePt₃ and Fe₃Pt) lay about as far below.", "r²SCAN can give a metal moments that are too large, or that the real one lacks, and can choose the wrong order."], "values": {"formation_energy_eV_per_atom": 0.017, "energy_above_hull_meV_per_atom": 29, "cohesive_energy_eV_per_atom": 4.6, "band_gap_eV": 0.0, "states_at_fermi_level_per_eV_per_atom": 1.08, "unenhanced_sommerfeld_coefficient_mJ_per_K2_per_mol_of_atoms": 2.55, "density_g_per_cm3": 9.47, "volume_Å3_per_atom": 10.99, "magnetic_order": "ferromagnetic", "kind_of_order_is_decided_in_this_method": true, "net_moment_μB_per_formula_unit": 10.94, "dimensions_of_bonding": 3, "is_polar": false, "nearest_neighbours_Å": {"Co–Ni": 2.43, "Ni–Ni": 2.44, "Ni–Pd": 2.52}, "neighbours": {"Co": "12 Ni (4 at 2.43, 4 at 2.46 and 4 at 2.52 Å) [cuboctahedron]", "Ni1": "4 Pd at 2.52 Å and 8 Ni at 2.57 Å [cuboctahedron]", "Ni2": "8 Ni (4 at 2.45 and 4 at 2.52 Å) and 4 Co at 2.46 Å [cuboctahedron]", "Ni3": "8 Ni (4 at 2.44 and 4 at 2.45 Å) and 4 Co at 2.52 Å [cuboctahedron]", "Ni4": "2 Co at 2.43 Å, 8 Ni (2 at 2.44, 4 at 2.52 and 2 at 2.57 Å) and 2 Pd at 2.57 Å [cuboctahedron]", "Pd": "12 Ni (4 at 2.52 and 8 at 2.57 Å) [cuboctahedron]"}, "shortest_distances_of_other_pairs_Å": {"Co–Co": 3.41, "Co–Pd": 3.5, "Pd–Pd": 3.56}, "lowest_mixture_of_other_formulas": [{"formula": "CoNi8", "space_group": "I4/mmm", "share_of_atoms": 0.714, "formation_energy_eV_per_atom": -0.007, "structure_is_from": "Alexandria"}, {"formula": "CoNi", "space_group": "Pmma", "share_of_atoms": 0.175, "formation_energy_eV_per_atom": -0.024, "structure_is_from": "our own calculations"}, {"formula": "NiPd3", "space_group": "P4/mmm", "share_of_atoms": 0.111, "formation_energy_eV_per_atom": -0.023, "structure_is_by_analogy": true}], "energy_above_that_mixture_meV_per_atom": 29}, "structure": {"cell": {"a": 3.562, "c": 10.398}, "sites": [["Co", "2g", 0, 0, 0.3362], ["Ni", "1c", 0.5, 0.5, 0], ["Ni", "2e", 0, 0.5, 0.5], ["Ni", "2h", 0.5, 0.5, 0.3377], ["Ni", "4i", 0, 0.5, 0.1777], ["Pd", "1a", 0, 0, 0]], "relaxed_in": "r²SCAN", "before_relaxation": {"source": "a calculated one from the Alexandria database", "space_group": "P4/mmm", "cell": {"a": 3.569, "c": 10.675}, "sites": [["Co", "2g", 0, 0, 0.3351], ["Ni", "1c", 0.5, 0.5, 0], ["Ni", "2e", 0, 0.5, 0.5], ["Ni", "2h", 0.5, 0.5, 0.3382], ["Ni", "4i", 0, 0.5, 0.1769], ["Pd", "1a", 0, 0, 0]]}}, "run_times": {"relaxation_and_ground_state": ["The learned potential PET-OMat, first guess at the structure, which DFT may not use (12 atoms): 13 s on 4 vCPUs (AMD EPYC).", "r²SCAN single point, 19 runs (12 atoms): from 15 s (324 k-points, light settings) to 86 s (324 k-points, spin-polarised, light settings) on 4 vCPUs (AMD EPYC), summing to 11 min.", "r²SCAN single point, 6 runs (spin-polarised): from 19 s (12 atoms, 784 k-points) to 2.1 min (24 atoms, 192 k-points, light settings) on 16 vCPUs (AMD EPYC), summing to 4.5 min.", "r²SCAN single point (24 atoms, 200 k-points, spin-polarised, light settings): 2.6 min on 32 vCPUs (AMD EPYC).", "r²SCAN relaxation, 5 runs (spin-polarised): from 16 s (12 atoms, 288 k-points, 6 steps) to 47 s (24 atoms, 144 k-points, 5 steps) on 16 vCPUs (AMD EPYC), summing to 2.5 min.", "r²SCAN single point, 8 runs (24 atoms, spin-polarised, light settings): from 82 s (200 k-points) to 3.3 min (192 k-points) on 16 vCPUs, summing to 16 min.", "r²SCAN single point, 2 runs (12 atoms, 324 k-points, spin-polarised, light settings): 1.7 to 1.8 min each on 4 vCPUs (AMD EPYC).", "r²SCAN single point, 6 runs (24 atoms, spin-polarised, light settings): from 8.8 min (192 k-points) to 13 min (200 k-points) on 32 vCPUs, summing to 67 min.", "r²SCAN single point, with its SCF unconverged (24 atoms, 200 k-points, spin-polarised, light settings): 9.3 min on 16 vCPUs (AMD EPYC).", "r²SCAN single point with band energies (12 atoms, 784 k-points, bands at 164 k-points, spin-polarised): 98 s on 16 vCPUs (AMD EPYC).", "Together these used 47 vCPU-hours."]}}